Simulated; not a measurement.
{"formula": "Ca3VCl8", "space_group": "R-3m", "property": "magnetocrystalline anisotropy and orbital moments", "method": {"name": "r²SCAN with spin–orbit coupling, in the projected form, by second variation", "program": "dft", "known_error": "On insulators with first-row d³ or high-spin d⁵ ions in our tests, it missed the measured anisotropy by up to 0.35 meV per magnetic atom. On eight of those in the DFT code, second variation missed by up to 0.13 meV, which was half of that crystal's measured value, and gave the wrong sign for one with a tiny anisotropy. r²SCAN has no unique form for spins that can tilt. On 60 random magnets with small cells, in the DFT code but with older PAW data and coarser k-meshes, the spin–orbit part in its multicollinear form, which we trust less, differed from the projected form's by a median of 21%, and had the other sign for 6. In the projected form, second variation came within 10% of self-consistent runs for 56 of the 58 of those that had both."}, "notes": ["These values belong to the calculated collinear order, which may well not be the real one, and another order would have others.", "Spin–orbit coupling is added to the collinear state by second variation. In r²SCAN the spin moments within atomic spheres are V ±2.52 μB. This calculation leaves out the U, so its moments and gap differ from the ground state's. Without spin–orbit coupling, and on a rough k-mesh, the gap is about 2.7 eV.", "The anisotropy is for 0 K, and includes the dipolar energy. We haven't tested the orbital moments against measurements.", "The remaining notes are on the crystal's structure and ground state.", "In our tests on five chlorides and bromides, the gap in r²SCAN with a U was up to 1.5 eV too narrow.", "r²SCAN+U+rVV10 can choose the wrong magnetic order, or give one to a crystal that really has none."], "caution": "The crystal's structure or ground state is in some doubt; see the notes after the results.", "structure": {"cell": {"a": 7.927, "c": 17.194}, "sites": [["Ca", "9d", 0.5, 0, 0.5], ["V", "3b", 0, 0, 0.5], ["Cl", "6c", 0, 0, 0.2489], ["Cl", "18h", 0.1552, 0.8448, 0.5805]], "relaxed_in": "r²SCAN+U+rVV10 (U = 1 eV on V)", "starting_structure": "a calculated one from the Alexandria database"}, "values": {"anisotropy_constant_MJ_per_m3": 0.013, "anisotropy_energy_meV_per_magnetic_atom": 0.025, "easy_axis": "[−0.13 0.13 1]", "hard_axis": "[−1 1 −0.08]", "direction_is_clear_of_the_known_error": false, "orbital_moments_μB": {"spins along [−0.13 0.13 1]": {"V": -0.025}, "spins along [110]": {"V": -0.024}}}, "ground_state": {"method": "r²SCAN+U+rVV10", "program": "dft", "energy_above_hull_meV_per_atom": 41, "magnetic_order": "antiferromagnetic", "kind_of_order_is_decided_in_this_method": false}, "notes_on_the_results": {"notes": ["In the calculated order, spins are opposed in 2/3 of the V–V pairs at 7.33 Å and in 2/3 at 7.93 Å. The real crystal's pattern can be another.", "The easiest direction comes out as [−0.13 0.13 1]. Spins along [110] cost 0.0249 meV per magnetic atom more, and along [−1 1 −0.08], the hardest, 0.0272. The barrier between the first two is K = 0.0128 MJ/m³. K is less than semilocal functionals usually miss by in an insulator, so which direction is easier isn't settled. The order has less symmetry than the crystal, and this is for the domain whose spins are reversed by the shortest step along [211] and kept by that along [1 −1 −1].", "In meV per magnetic atom, the energy along [110] less that along [−0.13 0.13 1] is made of +0.0256 from spin–orbit coupling in second variation and −0.0007 from the dipolar fields between the atoms (without a sample's shape). Half the change in each element's spin–orbit energy is Ca +0.0000, V +0.0230, Cl +0.0028. That splits what two elements cause together equally between them, and would add up to the first part if second order were exact.", "Orbital moments are means over a site's atoms, projected on orthogonalised (Löwdin) atomic orbitals, in second variation, and positive where parallel to the atom's spin.", "The dipolar part is summed over the spin density of the run without spin–orbit coupling. It leaves out each atom's field on itself, taking an atom to be all the points that lie nearest to it. With touching spheres as the atoms, it would be +0.0007 meV per magnetic atom, in place of −0.0007.", "In its projected form, r²SCAN sees the spin density only along the direction that is being tested, so a tilt of the spins away from that direction has no exchange field.", "The finest k-mesh has 144 points, with a smearing of 0.05 eV. The directions are compared by their free energies at that smearing. The PAW data and the cutoff, of 429 eV, are the defaults of the DFT code.", "The remaining notes are on the crystal's structure and ground state.", "The magnetic order is undecided, since the lowest states are too close to rank with confidence. The spins lie 7.3 Å or more apart and hardly couple, so they would be paramagnetic at all but the lowest temperatures.", "The gap depends on the order: in r²SCAN+U+rVV10 and on the same k-points, another state, with a net moment of 3.0 μB per formula unit, has a gap that is 0.10 eV narrower."]}, "run_times": {"this_property": ["r²SCAN single point (24 atoms, 18 k-points, spin-polarised): 8 s on 8 vCPUs (Intel Xeon).", "NumPy and SciPy, dipolar sum over the spin density: 8 s on 8 vCPUs (Intel Xeon).", "r²SCAN single point with force-theorem magnetic anisotropy, continued from the converged state, 2 runs (24 atoms, 18 k-points, spin-polarised): 31 s and 1.7 min (144-point k-mesh for the non-self-consistent bands) on 8 vCPUs (Intel Xeon).", "Together these used 20 vCPU-minutes."]}}